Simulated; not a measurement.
{"formula": "GdBi3O4Br4", "space_group": "P4mm", "property": "electric field gradients and quadrupole couplings", "method": {"name": "r²SCAN+rVV10", "program": "dft", "known_error": "In our tests on 74 crystals, none a known magnet or with a U, 83 quadrupole couplings lay typically 10% from the measured ones, but small ones can be far off, and in four salts with nearly degenerate d orbitals Fe's Mössbauer splittings were mostly 1.6 to 3 times too large."}, "notes": ["The gradients are for atoms at rest. Vzz is the tensor's principal value of largest size. A coupling is the size of eQVzz/h, for the isotope's tabulated quadrupole moment Q (Stone, IAEA, INDC(NDS)-0833, 2021, and for Bi arXiv:2503.19488). A site's number counts its element's sites in the structure's order. The gradients are calculated with harder PAW data than usual, which can change the gradients at elements other than Bi by about a tenth.", "Spin–orbit coupling is left out, which can move the gradients at and beside Gd and Bi. In our tests it moved some heavy elements' by next to nothing, and Bi's in Bi₂Se₃ by over half.", "The gradient at Gd is less sure than the known error says: in our tests on three metals, Gd's was 0.4 to 1.6 times the measured one.", "The gradients are those of the magnetic state, whose order, uneven filling of the orbitals or slight distortion can give a site a gradient or an asymmetry that the structure's symmetry forbids. Where it makes a site's atoms differ, the largest is given. An NQR line leaves out the hyperfine field of that order, which would split it.", "The remaining notes are on the crystal's structure and ground state.", "Without spin–orbit coupling, a wide gap in r²SCAN+rVV10 of an oxide of Bi is typically within about 10% of the measured edge of absorption.", "With spin–orbit coupling a gap in r²SCAN+rVV10 is usually too narrow, so it needn't be nearer the real one than the gap without.", "r²SCAN+rVV10 can choose the wrong magnetic order, or give one to a crystal that really has none."], "caution": "Some of these results are doubtful; see the notes after them.", "structure": {"cell": {"a": 3.912, "c": 16.231}, "sites": [["Gd", "1a", 0, 0, 0], ["Bi", "1a", 0, 0, 0.4982], ["Bi", "1b", 0.5, 0.5, 0.1478], ["Bi", "1b", 0.5, 0.5, 0.6519], ["O", "2c", 0.5, 0, 0.0719], ["O", "2c", 0.5, 0, 0.5759], ["Br", "1a", 0, 0, 0.2463], ["Br", "1a", 0, 0, 0.7494], ["Br", "1b", 0.5, 0.5, 0.4044], ["Br", "1b", 0.5, 0.5, 0.9053]], "relaxed_in": "r²SCAN+rVV10", "starting_structure": "a calculated one, made by putting other elements into a structure from the Materials Project or the Crystallography Open Database and relaxing it with the learned potential PET-OMat"}, "values": {"sites": {"Gd": {"Vzz_1e21_V_per_m2": 13.9, "asymmetry": 0.0, "isotope": "155Gd", "quadrupole_coupling_size_MHz": 427, "highest_NQR_line_MHz": 214}, "Bi1": {"Vzz_1e21_V_per_m2": -10.5, "asymmetry": 0.0, "Vzz_axis": "along c", "isotope": "209Bi", "quadrupole_coupling_size_MHz": 108, "highest_NQR_line_MHz": 17.9}, "Bi2": {"Vzz_1e21_V_per_m2": -10.4, "asymmetry": 0.0, "Vzz_axis": "along c", "isotope": "209Bi", "quadrupole_coupling_size_MHz": 106, "highest_NQR_line_MHz": 17.7}, "Bi3": {"Vzz_1e21_V_per_m2": -12.5, "asymmetry": 0.0, "Vzz_axis": "along c", "isotope": "209Bi", "quadrupole_coupling_size_MHz": 128, "highest_NQR_line_MHz": 21.3}, "O1": {"Vzz_1e21_V_per_m2": -3.82, "asymmetry": 0.92, "isotope": "17O", "quadrupole_coupling_size_MHz": 2.37, "highest_NQR_line_MHz": 0.635}, "O2": {"Vzz_1e21_V_per_m2": -0.5, "asymmetry": 0.77, "isotope": "17O", "quadrupole_coupling_size_MHz": 0.309, "highest_NQR_line_MHz": 0.085}, "Br1": {"Vzz_1e21_V_per_m2": -4.03, "asymmetry": 0.0, "isotope": "79Br", "quadrupole_coupling_size_MHz": 30.1, "highest_NQR_line_MHz": 15.1}, "Br2": {"Vzz_1e21_V_per_m2": -3.17, "asymmetry": 0.0, "isotope": "79Br", "quadrupole_coupling_size_MHz": 23.7, "highest_NQR_line_MHz": 11.8}, "Br3": {"Vzz_1e21_V_per_m2": -6.14, "asymmetry": 0.0, "isotope": "79Br", "quadrupole_coupling_size_MHz": 45.8, "highest_NQR_line_MHz": 22.9}, "Br4": {"Vzz_1e21_V_per_m2": -8.37, "asymmetry": 0.0, "isotope": "79Br", "quadrupole_coupling_size_MHz": 62.5, "highest_NQR_line_MHz": 31.2}}}, "ground_state": {"method": "r²SCAN+rVV10", "program": "dft", "energy_above_hull_meV_per_atom": 3, "magnetic_order": "antiferromagnetic"}, "notes_on_the_results": {"notes": ["By Löwdin's projections, Bi1's p orbital along the axis of Vzz holds 0.60 electrons, and the two across it 0.57 each on average; Bi2's p orbital along the axis of Vzz holds 0.59 electrons, and the two across it 0.56 each on average; Bi3's p orbital along the axis of Vzz holds 0.61 electrons, and the two across it 0.56 each on average. These counts move charge from anions to cations, so they compare only between sites with like neighbours, and to about 0.03 electron. In our tests an imbalance of under 0.2 electron followed the gradient poorly.", "Where the asymmetry is near 1, Vzz's sign and axis say little.", "The remaining notes are on the crystal's structure and ground state.", "The crystal's relaxation moved far from the starting structure."]}, "run_times": {"this_property": ["r²SCAN+rVV10 single point with electric field gradients (24 atoms, 100 k-points, spin-polarised, 800 eV cutoff): 5.6 min on 16 vCPUs (Intel Xeon).", "r²SCAN+rVV10 single point (24 atoms, 100 k-points, spin-polarised): 41 s on 16 vCPUs (AMD EPYC).", "Together these used 1.7 vCPU-hours."]}}